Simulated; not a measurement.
{"formula": "BaSn2O2(OH)2", "space_group": "P2_1/m", "property": "phonon spectrum", "method": {"name": "harmonic phonons by finite displacements in r²SCAN+rVV10", "program": "The DFT code for the forces and phonopy 4.13 for the interpolation, with our own scripts for the force constants and sums", "known_error": "In our tests of r²SCAN on insulators without moments, the highest optical frequency at Γ, without any longitudinal shift, was typically 1.3% from the measured one (91 crystals) and the entropy at 298 K 1.2% (62), with nine in ten within about 6 and 4%, but one soft polar mode was 30% too low."}, "notes": ["The force constants are from frozen waves at 8 distinct wavevectors, on a superlattice that is at least 11 Å across.", "The LO–TO splitting is from Born charges and ε∞ found by perturbation theory with r²SCAN.", "The optical frequencies at Γ are without the shift of the longitudinal modes.", "The sums over the modes are given whether or not the crystal survives to each temperature, and leave out anharmonicity and thermal expansion.", "An instability between the calculated wavevectors could be missed, as could a weak one to a uniform strain.", "The Debye temperature is that of a Debye spectrum with the same mean frequency, and can lie far from the usual one, which rests on the sound waves.", "The dispersion's lines are in the reciprocal axes of the conventional cell, and run from Γ up to the wave that doubles the primitive cell. A point with * is interpolated, which is least sure for the lowest branches, and can make a real mode imaginary. At ζ = 0 the longitudinal modes have their shift for that direction.", "Wavevectors q are in the reciprocal axes of the conventional cell.", "The values leave out spin–orbit coupling.", "The remaining notes are on the crystal's structure and ground state.", "The gap in r²SCAN+rVV10 is typically 20 to 30% too narrow, by our tests."], "caution": "Some of these results are doubtful; see the notes after them.", "structure": {"cell": {"a": 7.181, "b": 5.731, "c": 7.514, "beta": 108.46}, "sites": [["Ba", "2e", 0.191, 0.25, 0.4351], ["Sn", "2e", 0.0873, 0.25, 0.8927], ["Sn", "2e", 0.6475, 0.25, 0.1425], ["O", "2e", 0.5289, 0.25, 0.3593], ["O", "2e", 0.7942, 0.25, 0.7081], ["O", "4f", 0.1466, 0.5013, 0.7247], ["H", "2e", 0.6348, 0.25, 0.4805], ["H", "2e", 0.7042, 0.25, 0.7808]], "relaxed_in": "r²SCAN+rVV10", "starting_structure": "a measured one from the Crystallography Open Database"}, "values": {"has_imaginary_modes": null, "highest_frequency_cm-1": 3668, "optical_frequencies_at_gamma_cm-1": [43, 49, 57, 74, 82, 83, 91, 108, 108, 110, 114, 120, 121, 130, 138, 142, 148, 149, 158, 213, 226, 228, 229, 267, 283, 319, 345, 388, 414, 427, 431, 448, 460, 467, 474, 499, 514, 517, 540, 623, 631, 810, 832, 841, 854, 1080, 1083, 3332, 3335, 3663, 3664], "highest_longitudinal_frequency_at_gamma_cm-1": 3668, "frequencies_at_zone_boundary_cm-1": {"q = (1/2, 0, 1/2)": [3, 30, 37, 43, 70, 79, 81, 83, 86, 93, 101, 101, 106, 121, 121, 129, 130, 136, 140, 142, 146, 154, 217, 217, 225, 231, 273, 287, 320, 350, 392, 404, 427, 440, 445, 465, 470, 500, 510, 512, 517, 532, 631, 636, 811, 831, 839, 847, 1086, 1087, 3338, 3338, 3665, 3667], "q = (1/2, 1/2, 0)": [20, 20, 58, 58, 63, 63, 84, 84, 86, 86, 87, 87, 123, 123, 133, 133, 140, 140, 152, 152, 161, 161, 212, 212, 262, 262, 286, 286, 302, 302, 420, 420, 432, 432, 453, 453, 478, 478, 507, 507, 588, 588, 596, 596, 828, 828, 846, 846, 1080, 1080, 3335, 3335, 3664, 3664], "q = (0, 0, 1/2)": [21, 34, 35, 38, 54, 58, 79, 79, 96, 98, 107, 107, 108, 111, 116, 130, 132, 139, 141, 143, 158, 158, 215, 216, 224, 230, 269, 282, 319, 350, 396, 403, 425, 441, 461, 469, 475, 485, 511, 520, 524, 550, 619, 632, 811, 831, 850, 853, 1085, 1087, 3334, 3364, 3664, 3665], "q = (1/2, 0, 0)": [23, 26, 33, 46, 68, 71, 73, 79, 81, 94, 97, 100, 106, 120, 127, 133, 135, 137, 138, 143, 144, 154, 214, 228, 229, 231, 280, 282, 316, 357, 390, 409, 428, 441, 466, 468, 472, 486, 513, 515, 516, 522, 634, 637, 810, 832, 846, 848, 1081, 1084, 3336, 3338, 3665, 3665], "q = (1/2, 1/2, 1/2)": [26, 26, 60, 60, 69, 69, 82, 82, 86, 86, 92, 92, 125, 125, 128, 128, 138, 138, 155, 155, 162, 162, 208, 208, 259, 259, 285, 285, 302, 302, 419, 419, 427, 427, 461, 461, 478, 478, 509, 509, 587, 587, 591, 591, 828, 828, 841, 841, 1085, 1085, 3336, 3336, 3664, 3664], "q = (0, 1/2, 1/2)": [36, 36, 55, 55, 63, 63, 79, 79, 92, 92, 105, 105, 125, 125, 128, 128, 134, 134, 151, 151, 162, 162, 208, 208, 253, 253, 286, 286, 307, 307, 414, 414, 428, 428, 450, 450, 474, 474, 522, 522, 580, 580, 601, 601, 827, 827, 846, 846, 1084, 1084, 3339, 3339, 3664, 3664], "q = (0, 1/2, 0)": [38, 38, 46, 46, 53, 53, 81, 81, 90, 90, 100, 100, 125, 125, 132, 132, 136, 136, 151, 151, 164, 164, 209, 209, 257, 257, 286, 286, 307, 307, 421, 421, 431, 431, 444, 444, 475, 475, 514, 514, 577, 577, 614, 614, 829, 829, 846, 846, 1080, 1080, 3333, 3333, 3663, 3663]}, "dispersion_cm-1": {"(ζ, 0, 0)": {"ζ = 0": [0, 0, 0, 43, 49, 57, 74, 82, 83, 91, 108, 110, 111, 114, 120, 121, 131, 138, 142, 149, 152, 158, 213, 226, 228, 229, 283, 284, 319, 354, 388, 414, 427, 443, 460, 466, 467, 474, 514, 517, 519, 540, 631, 640, 810, 832, 844, 854, 1080, 1084, 3332, 3345, 3664, 3665], "ζ = 1/4*": [13, 20, 35, 38, 52, 65, 76, 81, 82, 93, 100, 103, 110, 118, 125, 127, 135, 136, 141, 143, 152, 154, 214, 227, 229, 230, 282, 283, 317, 355, 389, 412, 427, 442, 463, 464, 468, 487, 514, 514, 516, 532, 632, 639, 810, 832, 844, 852, 1081, 1084, 3333, 3342, 3664, 3665], "ζ = 1/2": [23, 26, 33, 46, 68, 71, 73, 79, 81, 94, 97, 100, 106, 120, 127, 133, 135, 137, 138, 143, 144, 154, 214, 228, 229, 231, 280, 282, 316, 357, 390, 409, 428, 441, 466, 468, 472, 486, 513, 515, 516, 522, 634, 637, 810, 832, 846, 848, 1081, 1084, 3336, 3338, 3665, 3665]}, "(0, ζ, 0)": {"ζ = 0": [0, 0, 0, 43, 49, 74, 75, 82, 83, 91, 108, 108, 110, 114, 120, 122, 130, 138, 144, 148, 149, 158, 213, 228, 229, 257, 267, 283, 319, 345, 388, 414, 427, 431, 448, 462, 467, 474, 499, 517, 540, 599, 623, 631, 820, 832, 841, 854, 1080, 1083, 3332, 3335, 3663, 3664], "ζ = 1/4*": [20, 26, 38, 47, 57, 66, 75, 79, 86, 88, 105, 105, 116, 123, 128, 129, 135, 138, 141, 148, 157, 161, 207, 221, 244, 259, 270, 285, 310, 332, 402, 420, 428, 433, 441, 456, 472, 476, 504, 529, 536, 604, 616, 621, 823, 832, 843, 852, 1080, 1082, 3332, 3334, 3663, 3664], "ζ = 1/2": [38, 38, 46, 46, 53, 53, 81, 81, 90, 90, 100, 100, 125, 125, 132, 132, 136, 136, 151, 151, 164, 164, 209, 209, 257, 257, 286, 286, 307, 307, 421, 421, 431, 431, 444, 444, 475, 475, 514, 514, 577, 577, 614, 614, 829, 829, 846, 846, 1080, 1080, 3333, 3333, 3663, 3663]}, "(0, 0, ζ)": {"ζ = 0": [0, 0, 0, 43, 49, 57, 74, 82, 84, 91, 108, 108, 110, 114, 120, 121, 132, 138, 142, 149, 158, 164, 215, 226, 228, 229, 267, 283, 319, 346, 388, 414, 427, 448, 460, 467, 474, 479, 514, 517, 533, 540, 624, 631, 810, 832, 854, 856, 1080, 1083, 3332, 3363, 3664, 3664], "ζ = 1/4*": [14, 21, 35, 39, 47, 58, 76, 80, 89, 95, 108, 108, 110, 115, 115, 125, 136, 136, 142, 146, 158, 162, 213, 224, 225, 230, 268, 283, 319, 348, 391, 410, 426, 445, 461, 468, 474, 483, 512, 519, 527, 546, 622, 632, 810, 831, 852, 854, 1082, 1085, 3333, 3364, 3664, 3665], "ζ = 1/2": [21, 34, 35, 38, 54, 58, 79, 79, 96, 98, 107, 107, 108, 111, 116, 130, 132, 139, 141, 143, 158, 158, 215, 216, 224, 230, 269, 282, 319, 350, 396, 403, 425, 441, 461, 469, 475, 485, 511, 520, 524, 550, 619, 632, 811, 831, 850, 853, 1085, 1087, 3334, 3364, 3664, 3665]}}, "density_of_states": {"bin_width_cm-1": 200, "percent_of_modes": [41, 16, 22, 3, 7, 4, 0, 0, 0, 0, 0, 0, 0, 0, 0, 0, 4, 0, 4]}, "mean_frequency_cm-1": 569, "mean_frequency_by_element_cm-1": {"Ba": 96, "Sn": 140, "O": 375, "H": 1623}, "debye_temperature_of_the_mean_frequency_K": 1092, "widest_gap_cm-1": 2245, "branch_groups": [{"branches": 22, "range_cm-1": [0, 164], "kinetic_energy_percent": {"Sn": 47, "Ba": 27, "O": 26}}, {"branches": 6, "range_cm-1": [206, 289], "kinetic_energy_percent": {"O": 87}}, {"branches": 2, "range_cm-1": [297, 360], "kinetic_energy_percent": {"O": 93}}, {"branches": 14, "range_cm-1": [388, 644], "kinetic_energy_percent": {"O": 77, "H": 15}}, {"branches": 2, "range_cm-1": [810, 832], "kinetic_energy_percent": {"H": 97}}, {"branches": 2, "range_cm-1": [839, 856], "kinetic_energy_percent": {"H": 92}}, {"branches": 2, "range_cm-1": [1080, 1087], "kinetic_energy_percent": {"H": 95}}, {"branches": 2, "range_cm-1": [3332, 3365], "kinetic_energy_percent": {"H": 94}}, {"branches": 2, "range_cm-1": [3663, 3668], "kinetic_energy_percent": {"H": 94}}], "zero_point_energy_meV_per_atom": 105.9, "vibrational_free_energy_meV_per_atom": {"50 K": 105, "100 K": 102, "200 K": 88, "298 K": 66, "600 K": -34, "1000 K": -218}, "vibrational_entropy_J_per_K_mol_atoms": {"50 K": 3.7, "100 K": 9.1, "200 K": 17.8, "298 K": 24.4, "600 K": 38.3, "1000 K": 49.6}, "isochoric_heat_capacity_J_per_K_mol_atoms": {"50 K": 5.6, "100 K": 10.1, "200 K": 15.1, "298 K": 18.0, "600 K": 21.3, "1000 K": 22.7}, "isochoric_specific_heat_at_298_K_J_per_g_K": 0.367, "mean_on_site_force_constant_N_per_m": {"Ba": 95, "Sn": 242, "O": 257, "H": 255}, "rms_displacement_along_one_axis_at_298_K_Å": null, "rms_displacement_along_one_axis_at_0_K_Å": null, "rms_displacement_by_axis_at_298_K_Å": null}, "ground_state": {"method": "r²SCAN+rVV10", "program": "dft", "energy_above_hull_meV_per_atom": 30, "magnetic_order": "none"}, "notes_on_the_results": {"notes": ["The mode of 3 cm⁻¹ at q = (1/2, 0, 1/2) is within the calculation's noise of zero, and so might be imaginary.", "The zone's boundary is listed only where a wave doubles the cell. The softest mode there has 46% of its kinetic energy on Sn and 46% on O, and moves the atoms mostly along b. O moves furthest.", "A mode at Γ or on the zone's boundary is too soft, beside the calculation's noise, to be sure of its frequency or that it's real, so the displacements are unsettled and may be far off, and the sums at 50 to 200 K are less sure than the rest.", "The remaining notes are on the crystal's structure and ground state.", "The crystal's relaxation began in space group P2_1 with 18 atoms in the primitive cell, and ended within 0.03 Å of the higher symmetry of space group P2_1/m."]}, "run_times": {"this_property": ["r²SCAN+rVV10 single point, 142 runs: from 11 s (18 atoms, 128 k-points) to 45 s (36 atoms, 64 k-points) on 16 vCPUs (AMD EPYC), summing to 67 min.", "r²SCAN DFPT permittivity and Born charges with their ground state (18 atoms, 60 k-points, further k-points of its own for the field's response): 28 s on 16 vCPUs (AMD EPYC).", "phonopy, phonon spectrum and thermal properties from given force constants (18 atoms): 11 s on 4 vCPUs (Intel Xeon).", "phonopy, phonon density of states from given force constants (18 atoms): 4 s on 4 vCPUs (Intel Xeon).", "phonopy, phonon dispersion from given force constants (18 atoms): 2 s on 4 vCPUs (Intel Xeon).", "Together these used 18 vCPU-hours."]}}